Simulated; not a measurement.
{"formula": "C2H8CaO6P2", "space_group": "C2/c", "property": "spin–orbit splittings at the band edges", "method": {"name": "r²SCAN with spin–orbit coupling", "program": "dft", "known_error": "In our tests on 11 semiconductors with no atom heavier than tellurium, r²SCAN's split-off energies were typically 5% under the measured ones (in Carrier and Wei, arXiv:cond-mat/0403409), while its gaps are usually too narrow, and its spin splittings have had only one test against measurement (Sakano et al., arXiv:1205.3005)."}, "notes": ["The bands, and so the gap, were made self-consistent with spin–orbit coupling, with no atom moved.", "The crystal has an inversion, which with time reversal keeps every level twofold, so no band's spins are split.", "Coordinates of k are in the reciprocal axes of the conventional cell.", "The remaining notes are on the crystal's structure and ground state.", "The gap in r²SCAN+rVV10 is typically 20 to 30% too narrow, by our tests."], "structure": {"cell": {"a": 19.898, "b": 5.556, "c": 7.246, "beta": 108.25}, "sites": [["Ca", "4e", 0, 0.127, 0.25], ["H", "8f", 0.1021, 0.2922, 0.6336], ["H", "8f", 0.1797, 0.3183, 0.2742], ["H", "8f", 0.1986, 0.0864, 0.1309], ["H", "8f", 0.2269, 0.3851, 0.1071], ["C", "8f", 0.1851, 0.2763, 0.1327], ["P", "8f", 0.103, 0.3263, 0.9459], ["O", "8f", 0.0448, 0.1809, 0.9861], ["O", "8f", 0.0875, 0.4057, 0.4186], ["O", "8f", 0.1172, 0.2087, 0.7627]], "relaxed_in": "r²SCAN+rVV10", "starting_structure": "a calculated one from the Materials Project"}, "values": {"r²SCAN_gap_without_the_coupling_eV": 6.26, "r²SCAN_gap_with_the_coupling_eV": 6.26, "valence_top_at": "near k = (0, 0.5, 0)", "conduction_bottom_at": "Γ", "valence_spin_splitting_meV": 0, "valence_spin_splitting_coefficient_α_eV_Å": 0, "conduction_spin_splitting_meV": 0, "conduction_spin_splitting_coefficient_α_eV_Å": 0}, "ground_state": {"method": "r²SCAN+rVV10", "program": "dft", "energy_above_hull_meV_per_atom": 22, "magnetic_order": "none"}, "notes_on_the_results": {"notes": ["Without the coupling, neither edge is a threefold level that lies clear of the other bands, so no split-off energy is given."]}, "run_times": {"this_property": ["r²SCAN single point (38 atoms, 24 k-points): 16 s on 4 vCPUs (AMD EPYC).", "r²SCAN single point (38 atoms, 135 k-points): 13 s on 16 vCPUs (AMD EPYC).", "r²SCAN single point with band energies, 2 runs (38 atoms, 24 k-points): 11 s (bands at 23 k-points) and 12 s (bands at 67 k-points) on 16 vCPUs (AMD EPYC).", "r²SCAN+SOC single point with band energies (38 atoms, 24 k-points, with a search for the band edges over many further k-points): 25 s on 16 vCPUs (AMD EPYC).", "Together these used 17 vCPU-minutes."]}}